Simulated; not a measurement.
{"formula": "TiCoSb", "space_group": "F-43m", "property": "effective masses", "method": {"name": "r²SCAN without spin–orbit coupling or phonons, as the bare bands' conductivity masses, averaged over each edge's carriers at 300 K", "program": "The DFT code and BoltzTraP2 26.3.1", "known_error": "We have no test on the edges of a gap that may lie between d levels, whose masses depend strongly on the functional."}, "notes": ["The distance to the next band is the least at one k-point, among the states within 0.1 eV of the edge.", "Spin–orbit coupling on its heavy atoms can change the masses markedly.", "Spin–orbit coupling splits a degenerate valence top, and in our tests on nine cubic crystals made the holes' density-of-states mass 1.8 times lighter.", "The remaining notes are on the crystal's structure and ground state.", "The gap in r²SCAN is typically 20 to 30% too narrow, by our tests."], "structure": {"cell": {"a": 5.853}, "sites": [["Ti", "4a", 0, 0, 0], ["Co", "4c", 0.25, 0.25, 0.25], ["Sb", "4b", 0.5, 0.5, 0.5]], "relaxed_in": "r²SCAN", "starting_structure": "a calculated one from the Materials Project"}, "values": {"electron_mass_mₑ": 2.0, "electron_density_of_states_mass_mₑ": 4.3, "effective_density_of_conduction_states_at_300_K_per_cm3": 2.3e+20, "conduction_bottom_at": "X", "distance_to_the_next_conduction_band_eV": 0.25, "hole_mass_mₑ": 1.2, "hole_density_of_states_mass_mₑ": 4.4, "effective_density_of_valence_states_at_300_K_per_cm3": 2.3e+20, "valence_top_at": "Γ", "distance_to_the_next_valence_band_eV": 0.0}, "measured": ["The measured hole mass is 1.9 mₑ, for the heavy band at Γ, by angle-resolved photoemission, on a single crystal (Serrano-Sanchez et al., Nanoscale, 2022).", "Measured: hole mass 1.9 m_e (half-Heusler C1b, single crystal, heavy holes, ARPES)."], "ground_state": {"method": "r²SCAN", "program": "dft", "energy_above_hull_meV_per_atom": 0, "magnetic_order": "none"}, "notes_on_the_results": {"notes": ["Three bands meet at the valence top."]}, "run_times": {"this_property": ["r²SCAN single point with band energies, 7 runs (3 atoms, 6×6×6 k-mesh): from 2 s (bands at 1 k-point) to 11 s (bands at 320 k-points) on 4 vCPUs, summing to 46 s.", "BoltzTraP2, band interpolation and Boltzmann transport (3 atoms, 5 bands, 632 irreducible k-points): 43 s on 4 vCPUs (Intel Xeon).", "Together these used 5.9 vCPU-minutes."]}}